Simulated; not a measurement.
{"film": "amorphous InGaZnO₄ of low density (4.75 g/cm³)", "defect": "one Cl in place of an O", "series": "Cl atoms in place of O in amorphous InGaZnO₄ of low density (4.75 g/cm³), from site to site", "method": "Plane-wave PAW DFT in our DFT code, at the one k-point (¼, ¼, ¼) and at the film's own fixed lattice. r²SCAN found the structures, with the middle of a smooth cutoff at 330 eV in the searches and then at 540 eV. HSE06, DD-PBE0 and HISS are single points at those structures, at 510 eV. DD-PBE0 has 1/ε∞ = 0.337 of exact exchange, by the film's calculated ε∞, and HISS is a double range-separated hybrid. An even number of electrons was relaxed without spin, and then tested for a lower magnetic state in r²SCAN, but not in the hybrids. \"HSE06, relaxed\" is no single point, but has each structure converged again in HSE06. At each charge DFT relaxed starting structures about the site. Where a first round of those gave a form of the wanted sort, with an even number of electrons, a learned potential proposed more. The lowest form of that sort was taken, which needn't be the lowest in the cell. Where hops were searched, it then settled, step by step, into any lower minimum that it reaches with its charge kept, either over less than 0.2 eV or, if that minimum is no hop away, by a way no higher than its lowest hop. The film wasn't annealed about it. At +1 it's the ion Cl⁻ at the chosen O's site, or within 2.5 Å of it. At −1, r²SCAN searched for a form that traps two further electrons on metals, of which one lies within 4.2 Å of that site or of the ion. Where there is none, or the level (+1/−1) lies over the conduction edge, it's a shallow donor as far as this search shows, and any such trap is at most metastable. Its starts had the ion at or beside its site, so that form and level are for an ion that has had no time to diffuse away. Parting into a neutral vacancy and a distant ion is often lower, and is estimated apart, where both were calculated. That adds the vacancy's formation energy to that of the added ion that is its cell's lowest in r²SCAN, with no interaction or barrier. Charge 0 wasn't searched, since all three traps of one electron that we tested gave it to the band in a larger cell. A formation energy has the Fermi level at the same method's conduction edge, counts Cl from ½Cl₂ and O from ½O₂ at rest, and has Kumagai and Oba's correction for a charge's images. A level (q/q′) is the Fermi level at which those charges' lowest forms tie. Unless they say otherwise, levels are counted from the same method's conduction edge in the perfect cell, with its atoms at rest, so a positive one is in the band. The valence edge is that cell's highest filled level, and a level under it means that the holes would rather be in the band. Two charges' forms may lie at different places, and what is calculated from both then includes the energy of that move. The edges are from a 2×2×2 mesh through Γ. Electrons that spread over more than a quarter of the atoms are the band's, and give no value. Atoms' charges and spins, lengths and harmonic wavenumbers are r²SCAN's, the last with all but the defect's own atoms held. A free energy adds the ideal gases, those atoms' modes and an O₂'s spin states, less the chosen O's three modes for each O of the film that those atoms include or replace, and no other change in the film's vibrations or edges. To see whether the glass itself had relaxed, each of r²SCAN's forms was undone and relaxed, which can miss a gain. A form one hop away wasn't, and may include one. It's the end of a hop that was recorded, and others may end lower. In, Ga and Zn count as bonded to O, F or N within 2.65, 2.35 and 2.5 Å, and to Cl within 0.35 more. Two anions are bonded within 2.1 Å, or 2.3 with Cl. A metal's count of O leaves out an added O₂. Its bond to O is broken or made if it passes that length by 0.15 Å on both sides. Coordinates are in Å from the middle of the defect's anions, or from the O that has most of a lone hole, as are a form's distances to the chosen site and to other forms. The film's change leaves out any atom that is added or taken out, with its bonds.", "film's_making": "The film is modelled by 8 cubic, periodic and stoichiometric cells of 168 atoms, with no surface and no hydrogen of their own. A learned potential cooled each from a melt, at 10 K/ps from 1,900 to 700 K, in a swollen box that it then released, which left it less dense, with wider voids. r²SCAN relaxed the cells to zero pressure, though a cube keeps a shear stress of about 1 GPa, and aged them: it put a vacancy (neutral, and +2) or a proton at each O, or a hydride beside each metal atom, relaxed, undid that and relaxed again, and kept any form that was over 0.04 eV lower with no O–O or metal–metal bond. A wider search can still find lower ones. A sputtered or ALD film isn't made so, and its structure may differ.", "known_errors": "At 30 sites of ten such defects in three compositions, r²SCAN's search was repeated with up to twice the starts and other random shakes. Of their 55 forms, 51 kept their energy within 0.05 eV. The other four differed by 0.3 to 0.5 eV (20 to 35% of r²SCAN's mean gap), two each way, so a search can miss a lower form. The two that fell were among the five traps beside F or Cl, so the level (+1/−1) may well be too high, there by 0.15 eV. In cells four times as large, relaxed again in r²SCAN at the lower cutoff and with no new search, 55 formation energies moved by 0.13 eV, and 39 levels by 0.12 (root mean squares; both about 9% of that gap). Those of charged added O, of two holes and of two trapped electrons moved by up to 0.5. At the same structures, 16 r²SCAN levels differed in VASP by 0.04 eV, and 47 formation energies by 0.08 (root mean squares; 3 and 6% of that gap). At 15 sites this defect's formation energy at +1 was higher there, by 0.13 eV (9%) on average, for a reason that we haven't traced. From each method's conduction edge, 27 two-electron levels of added O, and of N, F or Cl in an O's place, lay on average 0.60 eV higher in r²SCAN than in the RPA with G₀W₀'s edge, and 0.42 higher in HSE06 (20 and 14% of G₀W₀'s gap). DD-PBE0's and HISS's differed from the RPA's by 2 and 4% of it (root mean squares).", "lab_check": "No energy or level of this defect in an amorphous film was compared with a measurement, so those and their trends with composition are unchecked. In crystals, the enthalpies of making ZnCl₂, GaCl₃ and InCl₃ from their metals' oxides and Cl₂, with O₂ given off, were compared with measured ones, at 298 K and with r²SCAN's harmonic modes. HSE06's were 0.06 eV off for each Cl (a root mean square; 25% of these small enthalpies), within our bar of 0.2 eV, r²SCAN's 28%, DD-PBE0's 24% and HISS's 9%. HSE06's changes between metals were off by 12% of the measured changes, within our bar of 50%. None has dispersion, which would lower these open crystals, so errors may cancel there. HSE06's gap of amorphous InGaZnO₄ is 21% under measured ones, and DD-PBE0's and HISS's are 8 to 9% over.", "cell": {"atoms": "In24 Ga24 Zn24 O96", "side_Å": 13.65, "film's_density_g/cm³": 4.75}, "site": "cell 3, site 119 (InZn3), an O that was chosen at random, apart from its cell's others", "that_O_in_the_perfect_film": {"its_metals_(and_how_many_O_each_has)": "Zn at 1.95 Å (4 O), Zn at 2.00 Å (4 O), Zn at 2.05 Å (4 O), In at 2.06 Å (6 O)", "Bader_charge_e": -1.29, "electron's_potential_energy_over_the_mean_at_O_eV": 0.25, "atoms_within_3.5_Å_of_it_xyz": "O 0.00 0.00 0.00; Zn -1.31 0.97 1.07; Zn -0.14 1.16 -1.63; Zn 1.91 0.65 0.35; In 0.53 -1.97 -0.30; O 1.77 1.38 -1.39; O -0.22 1.09 2.64; O -1.40 2.39 -0.76; O 0.83 -2.03 1.99; O 0.86 -1.39 -2.54; O -1.62 -2.55 0.47; O 2.63 -1.54 -0.50; Zn 1.12 -0.29 3.02; O -3.15 0.65 0.58; O 2.76 0.42 1.97"}, "cell's_gap_eV": {"r²SCAN": 1.5, "HSE06": 2.6, "DD-PBE0": 4.14, "HISS": 3.46, "HSE06, relaxed": 2.64}, "calculated_static_permittivity_in_the_correction": 8.0, "charges": [{"charge": "+1", "starting_structures": "26", "it_is": "a chloride ion", "its_anions": [{"atom": "Cl", "its_metals_(and_how_many_O_each_has)": "Zn at 2.45 Å (3 O), In at 2.61 Å (4 O), Zn at 2.63 Å (3 O), Zn at 2.82 Å (3 O)", "Bader_charge_e": -0.67}], "from_the_chosen_site_Å": 1.18, "film's_change": {"furthest_move": "O by 1.86 Å", "move_over_0.5_Å": "9 O, 3 Zn and 2 In", "bonds_broken": "3 In–O and 5 Zn–O", "bonds_made": "5 In–O, 2 Ga–O and 3 Zn–O"}, "atoms_within_3.5_Å_xyz": "Cl 0.00 0.00 0.00; Zn 0.51 2.13 -1.10; In 1.74 -1.77 0.80; Zn -0.70 1.87 1.71; O -1.00 -2.12 1.55; Zn -0.27 -0.26 -2.80; O 2.33 1.84 -0.93; O -0.74 3.07 0.02; O -2.52 1.37 1.35; O -0.30 1.58 -2.74; O 0.84 -3.15 -0.52; O 1.54 -0.88 -2.82; O 1.57 -1.28 2.80; O 3.36 -0.92 -0.24", "its_own_atoms'_wavenumbers_cm⁻¹": [259, 182, 119], "formation_energy_eV": {"r²SCAN": 0.92, "HSE06": 1.21, "DD-PBE0": 1.78, "HISS": 1.58, "HSE06, relaxed": 1.25}, "of_which_the_images'_correction_in_r²SCAN_eV": 0.16, "to_add_for_a_free_energy_eV": {"against": "1 bar of Cl₂ and 0.2 bar of O₂"}}, {"charge": "−1", "starting_structures": "46, of which 30 shared their charge with a band, or had no bond to hold it", "it_is": "a chloride ion, with two electrons trapped near it", "its_anions": [{"atom": "Cl", "its_metals_(and_how_many_O_each_has)": "Zn at 2.43 Å (3 O), In at 2.64 Å (4 O), Zn at 2.70 Å (3 O)", "Bader_charge_e": -0.69}], "trapped_electrons": {"of_the_highest_filled_level": "In with 4 O has 24% (and gains 0.76 e), Zn with 4 O has 17% (and gains 0.27 e)", "closest_of_those_metals": "In–Zn at 2.63 Å, against 3.24 in the perfect film"}, "from_the_chosen_site_Å": 1.09, "film's_change": {"furthest_move": "O by 1.74 Å", "move_over_0.5_Å": "11 O, 3 Zn and 4 In", "bonds_broken": "5 In–O and 1 Zn–O", "bonds_made": "6 In–O and 2 Zn–O"}, "atoms_within_3.5_Å_xyz": "Cl 0.00 0.00 0.00; Zn 0.60 2.08 -1.10; In 1.90 -1.68 0.73; Zn -0.73 2.01 1.65; Zn -0.08 -0.26 -2.92; O 0.39 -2.99 1.02; O -0.68 3.13 -0.15; O -2.53 1.56 1.27; O 2.45 1.83 -1.08; O 1.44 -1.14 2.72; O 0.06 1.61 -2.88; Zn -0.58 -1.79 2.79; O 1.61 -1.07 -2.79; O -2.17 -2.55 -0.75", "its_own_atoms'_wavenumbers_cm⁻¹": [233, 166, 116], "trapped_electrons'_Kohn–Sham_level_from_the_conduction_edge_eV": {"r²SCAN": -0.04, "HSE06": -0.6, "DD-PBE0": -1.84, "HISS": -1.02, "HSE06, relaxed": -0.72}, "formation_energy_eV": {"r²SCAN": 1.73, "HSE06": 1.72, "DD-PBE0": 1.14, "HISS": 1.63, "HSE06, relaxed": 1.67}, "of_which_the_images'_correction_in_r²SCAN_eV": 0.15, "to_add_for_a_free_energy_eV": {"against": "1 bar of Cl₂ and 0.2 bar of O₂"}}], "between_the_charges'_forms_in_r²SCAN_Å": {"+1 and −1": 0.3}, "levels_from_the_conduction_edge_eV": {"(+1/−1)": {"r²SCAN": 0.41, "HSE06": 0.26, "DD-PBE0": -0.32, "HISS": 0.03, "HSE06, relaxed": 0.21}}, "stablest_of_these_charges_at_the_conduction_edge,_before_any_hop": {"r²SCAN": "+1", "HSE06": "+1", "DD-PBE0": "−1", "HISS": "+1", "HSE06, relaxed": "+1"}, "those_methods_agree_on_it": false, "formation_energy_of_this_site's_bare_vacancy,_before_any_settling_elsewhere,_by_charge_eV": {"+2": {"r²SCAN": 3.27, "HSE06": 3.57, "DD-PBE0": 5.02, "HISS": 4.71, "HSE06, relaxed": 3.64}, "0": {"r²SCAN": 3.29, "HSE06": 3.24, "DD-PBE0": 3.44, "HISS": 3.72, "HSE06, relaxed": 3.22}}, "energy_of_filling_it_from_½Cl₂,_with_electrons_at_the_conduction_edge_eV": {"from charge 0 to +1": {"r²SCAN": -2.38, "HSE06": -2.03, "DD-PBE0": -1.66, "HISS": -2.14, "HSE06, relaxed": -1.98}, "from charge +2 to +1": {"r²SCAN": -2.35, "HSE06": -2.36, "DD-PBE0": -3.24, "HISS": -3.13, "HSE06, relaxed": -2.4}}, "if_it_parts_into_that_vacancy_and_a_distant_ion": {"added_ions_compared_in_this_cell": 1, "formation_energy_of_the_lowest_at_−1_eV": {"r²SCAN": -2.01, "HSE06": -1.85, "DD-PBE0": -2.5, "HISS": -2.19, "HSE06, relaxed": -1.88}, "its_sum_with_the_neutral_vacancy's_eV": {"r²SCAN": 1.28, "HSE06": 1.39, "DD-PBE0": 0.94, "HISS": 1.53, "HSE06, relaxed": 1.34}, "that_sum_over_the_searched_form_at_−1_eV": {"r²SCAN": -0.45, "HSE06": -0.33, "DD-PBE0": -0.2, "HISS": -0.1, "HSE06, relaxed": -0.33}, "level_(+1/−1)_with_that_sum,_from_the_conduction_edge_eV": {"r²SCAN": 0.18, "HSE06": 0.09, "DD-PBE0": -0.42, "HISS": -0.02, "HSE06, relaxed": 0.05}}, "notes": ["At charge +1, this is the form into which it settled while its hops were searched, 0.20 eV under the first search's lowest in r²SCAN. ", "At charge +1, the film doesn't go back once the defect is undone, but in r²SCAN stays 0.14 eV over where it began.", "At charge −1, in r²SCAN, the highest filled level lies over the conduction edge or within 0.3 eV of it, so in a larger cell the band may take its electrons.", "At charge −1, the film doesn't go back once the defect is undone, but in r²SCAN stays 0.17 eV over where it began.", "In r²SCAN, HSE06, HISS and relaxed HSE06 it's a shallow donor here, unless the ion can leave its site behind, and this form at −1 is at most metastable."], "note_on_the_runs": "A run of rough relaxations has up to four, with the time of all and the steps of the longest.", "run_times": ["rough r²SCAN relaxations of a search, in our DFT code, 43 runs (168 atoms): 118 to 3,161 s each on 4 vCPUs (AMD EPYC, Intel Xeon).", "relaxations with a learned potential, and not DFT (168 atoms): 8 s on one shared H100.", "r²SCAN relaxation and single point, in our DFT code, 7 runs (168 atoms): 173 to 763 s each on 8 vCPUs (AMD EPYC, Intel Xeon).", "single points in HSE06, DD-PBE0, HISS, with the search for lower states, in our DFT code, 3 runs (168 atoms): 43 to 54 s each on one H100.", "HSE06 relaxation and single point, in our DFT code, 3 runs (168 atoms): 26 to 37 s each on one H100.", "r²SCAN force constants by finite differences, in our DFT code, 4 runs (168 atoms): 203 to 428 s each on 8 vCPUs (AMD EPYC, Intel Xeon).", "the molecule Cl₂ in each method, with its modes, in our DFT code (2 atoms): 190 s on 8 vCPUs (Intel Xeon).", "the molecule O₂ in each method, in our DFT code (2 atoms): 75 s on one H200.", "rough r²SCAN relaxations of a search, in our DFT code (168 atoms): 65 s on 8 vCPUs (AMD EPYC).", "single points in HSE06, DD-PBE0, HISS, with the search for lower states, in our DFT code (168 atoms): 40 s on one H200.", "HSE06 relaxation and single point, in our DFT code (168 atoms): 25 s on one H200.", "single points in r²SCAN, HSE06, DD-PBE0, HISS, with the search for lower states, in our DFT code (168 atoms): 146 s on one H200.", "single points in HSE06, with the search for lower states, in our DFT code (168 atoms): 39 s on one H200."]}